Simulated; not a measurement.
{"formula": "BaPt2S3", "space_group": "P4_12_12", "property": "point defect", "of": {"defect": "Pt on Ba's site"}, "method": {"name": "r²SCAN supercell at one k-point, searched from several starting structures in PBEsol, corrected for its size, and set against HSE06's band edges", "program": "VASP 6.6.1, with our DFT code for the band edges and the permittivity, and pydefect 0.10.1 for the correction"}, "notes": ["Charges from +2 to −2 were calculated, in a supercell of 48 atoms whose images lie 9.6 Å apart. There, at one mean-value k-point, away from Γ, VASP relaxed 17 defect structures with PBEsol, and then, with r²SCAN, the best at each charge that the defect held. A relaxation stops, often at its first step in the second functional, once it is predicted to gain under 4 meV more in the first or 8 meV in the second, and that gain is counted. One that runs out of steps may have up to 50 meV left. The size correction (after Kumagai and Oba) uses a static permittivity of 13.5 to 17.0 by axis.", "The band edges are HSE06's, by our DFT code, 2.1 eV apart. Aligned by the mean electrostatic potential, HSE06's valence-band top lies 0.52 eV below r²SCAN's, and its conduction-band bottom 0.34 eV above r²SCAN's, whose gap is 1.21 eV with the supercell's settings. These values leave out spin–orbit coupling, which narrows the ground state's gap by 0.02 eV. Unless it is said below, a deep level stays put while those edges move, so its depth changes by that edge's shift.", "The remaining notes are on the crystal's structure and ground state.", "The gap in r²SCAN is typically 20 to 30% too narrow, by our tests."], "caution": "Some of these results are doubtful; see the notes after them.", "values": {"stable_charges": null, "transition_levels": null, "formation_energy_with_fermi_level_at_valence_band_top_eV": null, "formation_energy_with_fermi_level_in_mid_gap_eV": null}, "structure": {"cell": {"a": 6.815, "c": 12.387}, "sites": [["Ba", "4a", 0.1768, 0.1768, 0], ["Pt", "8b", 0.0062, 0.25, 0.3749], ["S", "4a", 0.7444, 0.7444, 0], ["S", "8b", 0.165, 0.256, 0.7461]], "relaxed_in": "r²SCAN", "starting_structure": "a measured one from the Crystallography Open Database"}, "ground_state": {"method": "r²SCAN", "program": "our DFT code", "energy_above_hull_meV_per_atom": 0, "magnetic_order": "none"}, "notes_on_the_results": {"notes": ["The defect's levels aren't settled, since at a charge of +2 the whole cell rearranged. Started from the same rearrangement, the perfect supercell gains nothing that matters in PBEsol, so the rearrangement is the defect's own, and reaches too far for this cell.", "The study goes on without counting those runs of the defect, so none of the numbers below is settled. That leaves no calculated state at a charge of +2, though one there may be stable. It may lie far lower, so any formation energy below may be far too high, and any charge beyond those that were calculated is a guess. As the Fermi level rises through the gap, the defect's charge goes from +1 to 0, then −1, then −2. (+1/0) lies 0.07 eV above the valence-band top and 2.00 eV below the conduction-band bottom: its hole traps itself on and around one Pt (one with 4 S neighbours). That comes from the closed shell's own orbital, counted from the band edge, which avoids the self-interaction that spreads such a carrier. This level moves with that edge, so HSE06's shift is no part of its depth. In our tests a carrier that spreads this far over its neighbours came out 0.2 to 0.3 eV too deep in a cell of the usual size. This study doesn't try the perfect crystal, which may trap a hole as deeply by itself. (0/−1) lies 0.93 eV above the valence-band top and 1.14 eV below the conduction-band bottom. (−1/−2) lies 1.32 eV above the valence-band top and 0.75 eV below the conduction-band bottom.", "At a charge of 0, it has 3 S at 2.34 Å, where Ba had 6 S at 3.19 to 3.52 Å and 2 Pt at 3.52 Å (of which 2 Pt are now 4.32 to 5.45 Å away and 3 S are now 4.44 to 5.21 Å away), and lies 1.9 Å off the site, and one S atom has moved 0.8 Å towards the defect's site. At a charge of −1, with one unpaired electron and 54% of the atoms' spin on one Pt, it has 3 S at 2.33 to 2.47 Å, where Ba had 6 S at 3.19 to 3.52 Å and 2 Pt at 3.52 Å (of which 2 Pt are now 4.44 to 5.52 Å away and 3 S are now 4.51 to 5.25 Å away), and lies 1.9 Å off the site. At a charge of −2, it has 2 S at 2.27 Å, where Ba had 6 S at 3.19 to 3.52 Å and 2 Pt at 3.52 Å (of which 2 Pt are now 4.38 to 5.64 Å away and 4 S are now 3.60 to 5.48 Å away), and lies 2.2 Å off the site. At a charge of +1 the defect has the trapped hole. 28% of its orbital is on one Pt, with 28% in all on two S and 21% on another Pt nearby. The first Pt's 4 bonds to S, of 2.30 to 2.35 Å, change by between −0.05 and +0.02 Å.", "Formation energy, not settled: 1.84 eV with the Fermi level in mid-gap (1.87 eV at the valence-band top and 0.05 eV at the conduction-band bottom), under the conditions of growth that favour the defect most, with chemical potentials, counted from the elements at 0 K, of 0.00 eV for Pt and −3.77 eV for Ba, in equilibrium with solid PtS from the Materials Project.", "At a charge of 0 the defect can capture an electron from the conduction-band bottom, which frees 1.14 eV. Its luminescence isn't settled, since its levels aren't, so these numbers are only for information. The atoms then move, by 3.2 amu^½ Å in mass-weighted distance, and give 0.28 eV to phonons, so the emission peaks at 0.86 eV. Of that relaxation, 0.11 eV is the correction for the cell's size, mostly for the ions' polarisation beyond it. The motion and its forces are only those within the cell. By the forces that set off that motion, the phonons' mean energy is 25 meV, and so the Huang–Rhys factor is 11. That makes the band 0.20 eV wide at half its height in the cold, and 0.30 eV at 300 K. The two states' parabolas cross 0.65 eV up, which is the classical barrier to capture without light. Any error in HSE06's gap passes into these energies.", "At a charge of +2 and 0 at least one starting structure didn't settle, or rearranged the whole cell, and is left out. Where Pt has a partly filled d or f shell, its levels are less sure, since r²SCAN misplaces such a shell. Not every starting structure settled in the search for a distortion that traps a hole at a charge of 0, so a lower state at a charge of +1 may have been missed.", "Each charge's spin was chosen at a k-point that splits degenerate levels, and in PBEsol unless another came close there, so a higher one may be the true one. At a charge of −2 it has moved so far that it is really an interstitial beside a vacancy. An electron that might trap itself beside it wasn't sought. Only the nearest neighbours are listed, so longer bonds may be left out.", "Another form of this crystal is 4 meV per atom lower, so this one may be unstable to a distortion that this supercell can't hold."], "on_the_method": {"known_error": "This sort of defect wasn't checked systematically, but donors' levels deeper than 0.1 eV were 0.4 eV from measured ones on average, and anion vacancies' 0.6 eV; formation energies were 0.5 eV off for Schottky and Frenkel pairs, nearly all in halides, and a like calculation of neutral oxygen vacancies was 0.8 eV off."}}, "run_times": {"this_property": ["Our DFT code, r²SCAN single point (24 atoms, 16 k-points): 16 s on 4 vCPUs (AMD EPYC).", "Our DFT code, HSE06 single point with band energies (24 atoms, 32 k-points, bands at 3 k-points): 3.0 min on 32 vCPUs (AMD EPYC).", "Our DFT code, r²SCAN single point with band energies (24 atoms, 75 k-points, bands at 4 k-points): 16 s on 16 vCPUs (AMD EPYC).", "Our DFT code, r²SCAN DFPT Γ-point phonons, permittivity and Born charges with their ground state (24 atoms, 36 k-points, further k-points of its own for the field's response): 3.7 min on 16 vCPUs (AMD EPYC).", "pydefect, finite-size charge corrections, 20 runs: 2 to 6 s each on 4 vCPUs, summing to 58 s.", "Its runs, timed or not, include those on the perfect crystal, and any on an element, but not those behind its hull of competing phases."]}}